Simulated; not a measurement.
{"formula": "C12H14O7", "space_group": "P2_1", "property": "band gap", "method": {"name": "HSE06, without phonons or spin–orbit coupling, but for the values that name the coupling", "program": "dft", "known_error": "In our tests on crystals of molecules or rare-gas atoms, HSE06's gap was 2 to 4.6 eV narrower than our G₀W₀'s and 3.8 narrower than one measured band gap, though 0.3 above one edge of absorption."}, "notes": ["Coordinates of k are in the reciprocal axes of the conventional cell."], "values": {"band_gap_eV": 5.38, "gap_type": "direct", "valence_top_at": "zone-boundary point k = (0.5, 0, 0)", "conduction_bottom_at": "zone-boundary point k = (0.5, 0, 0)", "least_direct_gap_eV": 5.38, "band_gap_with_spin_orbit_eV": 5.38}, "structure": {"cell": {"a": 6.542, "b": 10.175, "c": 8.481, "beta": 89.8}, "sites": [["C", "2a", 0.0028, 0, 0.4715], ["C", "2a", 0.0245, 0.4809, 0.8549], ["C", "2a", 0.0949, 0.3729, 0.5898], ["C", "2a", 0.1067, 0.0629, 0.2132], ["C", "2a", 0.1213, 0.9843, 0.6281], ["C", "2a", 0.1343, 0.3757, 0.767], ["C", "2a", 0.2371, 0.1603, 0.1308], ["C", "2a", 0.2644, 0.8348, 0.8087], ["C", "2a", 0.3105, 0.3765, 0.5157], ["C", "2a", 0.3235, 0.5108, 0.434], ["C", "2a", 0.3304, 0.6099, 0.1849], ["C", "2a", 0.3647, 0.3829, 0.7845], ["H", "2a", 0.0085, 0.2866, 0.5554], ["H", "2a", 0.044, 0.4859, 0.9813], ["H", "2a", 0.0933, 0.2799, 0.8168], ["H", "2a", 0.1979, 0.2612, 0.1637], ["H", "2a", 0.1936, 0.8832, 0.9094], ["H", "2a", 0.2241, 0.1481, 0.0037], ["H", "2a", 0.2239, 0.688, 0.218], ["H", "2a", 0.2604, 0.7286, 0.8223], ["H", "2a", 0.3137, 0.5844, 0.0613], ["H", "2a", 0.3447, 0.2954, 0.4362], ["H", "2a", 0.3969, 0.1443, 0.1628], ["H", "2a", 0.4199, 0.8711, 0.7952], ["H", "2a", 0.4672, 0.5627, 0.4562], ["H", "2a", 0.4869, 0.6419, 0.2063], ["O", "2a", 0.1433, 0.0636, 0.3734], ["O", "2a", 0.1486, 0.8598, 0.6667], ["O", "2a", 0.1656, 0.5872, 0.504], ["O", "2a", 0.1838, 0.0778, 0.7018], ["O", "2a", 0.2908, 0.4925, 0.2731], ["O", "2a", 0.4565, 0.3739, 0.6419], ["O", "2a", 0.4615, 0.3919, 0.9043]], "relaxed_in": "r²SCAN+rVV10", "starting_structure": "a measured one from the Crystallography Open Database"}, "ground_state": {"method": "r²SCAN+rVV10", "program": "dft", "energy_above_hull_meV_per_atom": 261, "band_gap_eV": 4.27, "magnetic_order": "none"}, "notes_on_the_results": {"notes": ["The valence bands are as high at the zone-boundary point k = (0.5, 0, 0.5), to within 0.01 eV.", "Spin–orbit coupling doesn't change the gap in r²SCAN on this structure, and so is taken not to change HSE06's.", "The remaining notes are on the crystal's structure and ground state.", "Its volume ends 6% smaller than in the measured structure from which it began. The calculation leaves out thermal and zero-point expansion."]}, "run_times": {"this_property": ["HSE06 single point with band energies (66 atoms, 12 k-points, bands at 6 k-points): 39 s on 16 vCPUs (AMD EPYC).", "r²SCAN single point, 2 runs (66 atoms): 13 s (24 k-points) and 24 s (72 k-points) on 16 vCPUs (AMD EPYC).", "r²SCAN single point with band energies, 2 runs (66 atoms, 24 k-points): 25 s (bands at 32 k-points) and 2.4 min (bands at 70 k-points) on 16 vCPUs.", "r²SCAN+SOC single point with band energies (66 atoms, 24 k-points, with a search for the band edges over many further k-points): 2.4 min on 16 vCPUs (AMD EPYC).", "Together these used 1.7 vCPU-hours.", "Of these, the runs added for a study of the band edges with spin–orbit coupling (methods run: r²SCAN, r²SCAN+SOC) used 94 vCPU-minutes.", "A calculation may also rest on runs that weren't added for it."]}}